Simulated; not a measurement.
{"formula": "AgCd2InS4", "space_group": "I-42m", "property": "band gap", "method": {"name": "HSE06, without phonons or spin–orbit coupling, but for the values that name the coupling", "program": "dft", "known_error": "In our tests on 80 compounds of Cu or Ag, HSE06 missed the measured gap by 0.35 eV on average, and was usually too narrow."}, "structure": {"cell": {"a": 5.868, "c": 11.449}, "sites": [["Ag", "2a", 0, 0, 0], ["Cd", "4d", 0, 0.5, 0.25], ["In", "2b", 0, 0, 0.5], ["S", "8i", 0.2444, 0.2444, 0.377]], "relaxed_in": "r²SCAN+rVV10", "starting_structure": "a calculated one from the Alexandria database"}, "values": {"band_gap_eV": 1.76, "gap_type": "direct", "valence_top_at": "Γ", "conduction_bottom_at": "Γ", "least_direct_gap_eV": 1.76, "band_gap_with_spin_orbit_eV": 1.75}, "ground_state": {"method": "r²SCAN+rVV10", "program": "dft", "energy_above_hull_meV_per_atom": 5, "band_gap_eV": 1.08, "magnetic_order": "none"}, "notes_on_the_results": {"notes": ["The gap with spin–orbit coupling is HSE06's, less the 0.01 eV that the coupling takes from the gap in r²SCAN on this structure."]}, "run_times": {"this_property": ["HSE06 single point (8 atoms, 75 k-points): 62 s on 16 vCPUs (AMD EPYC).", "r²SCAN single point, 2 runs (8 atoms): 6 s (75 k-points) and 9 s (200 k-points) on 4 vCPUs (AMD EPYC).", "r²SCAN single point with band energies, 2 runs (8 atoms, 75 k-points): 11 s (bands at 3 k-points) and 12 s (bands at 49 k-points) on 4 vCPUs (AMD EPYC).", "r²SCAN+SOC single point with band energies (8 atoms, 75 k-points, with a search for the band edges): 50 s on 16 vCPUs (Intel Xeon).", "Together these used 32 vCPU-minutes.", "Of these, the runs added for a study of the band edges with spin–orbit coupling used 16 vCPU-minutes."]}}